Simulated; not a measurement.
{"material": "amorphous Al₂Zr₂O₇ on 4H-SiC", "family": "amorphous insulators on GaN and silicon carbide", "design": {"channel": "4H-SiC", "host": "Al", "guest": "Zr", "share": 0.5, "nitrogen": 0}, "what": "band alignment of amorphous Al₂Zr₂O₇ on 4H-SiC(0001)", "method": "The line-up is the mean of 10 stacks in r²SCAN, and the insulator's edges are the median of 6 vibrating cells in dielectric-dependent PBE0. All were quenched with the learned potential PET-MAD. The channel's edges are HSE06's, with spin–orbit coupling. The code is our DFT code, but for the channel's lattice and spin–orbit shift and the permittivity, which are VASP's. The interfaces are abrupt, with no interlayer. A stack has a gap if r²SCAN gives it over 0.3 eV at its one k-point. The others are averaged in, and the barriers are unsound if they are the majority. The optical permittivity is from r²SCAN in VASP.", "check_against_measurements": {"summary": "Barriers for holes were compared with 18 photoemission values from three groups, mostly of simple oxides on GaN. A change of insulator within one group's values was 0.63 eV off, against 1.03 eV for predicting no change, but among the metal oxides alone it was hardly better than predicting no change. Barriers for electrons failed the same check (1.6 eV off, no better than no change), and oxynitrides, the interface's own dipole and the other properties are unchecked.", "properties": {"barrier for holes": {"bar": "missed, with an error in a change of 0.63 eV, where 0.5 was allowed and predicting no change gives 1.03", "least_change_taken_as_resolved": "0.65 eV"}}, "failed": {"barrier for electrons": "an error in a change of 1.63 eV, against a bar of 0.50 and 1.60 for predicting no change"}}, "known_limit": "Against 12 measured cases on GaN and SiC, ten of this method's conduction edges were within about 0.8 eV, as often high as low. MgO's was about 3 eV too low, and that of an oxide of Al and Ti 1.5 eV too high. So a change in the barrier for electrons between insulators was no better than predicting none.", "caveats": ["By our own rule, a cell is partly crystallised if its cations' strongest Bragg peak is over half a perfect crystal's. Glassy ones have 0.15 to 0.4 of it, and some lie between.", "The hybrid's gaps of these glasses can miss those of real films by about 2 eV either way. Silica's is 9.9 eV against a measured 8.9 (Afanas'ev and Stesmans, 2000), and MgO's barriers on GaN are 2.3 eV for holes and 0.1 for electrons, against a measured 1.2 and 2.8 (Supardan and colleagues, 2019)."], "against_photoemission": "This very pair wasn't compared. In the check's Al₂O₃ on 4H-SiC, the insulator's conduction edge over the channel's valence edge is 0.82 eV below one group's measured value, and the barrier for holes is 0.71 eV above one group's measured value. In the check's Al₂Hf₂O₇ on 4H-SiC, the insulator's conduction edge over the channel's valence edge is 0.24 eV below one group's measured value, and the barrier for holes is 1.01 eV above one group's measured value. This design may miss by another amount.", "percent_of_stacks_with_a_gap": 100.0, "channel_gap_ev": 3.137, "values": {"electron_barrier_ev": 0.687, "hole_barrier_ev": 2.51, "insulator_gap_ev": 6.333, "density_g_cm3": 4.207, "optical_permittivity": 3.596}, "standard_errors_of_sampling": {"electron_barrier_ev": 0.119, "hole_barrier_ev": 0.097, "insulator_gap_ev": 0.062, "density_g_cm3": 0.048, "optical_permittivity": 0.042}, "partly_crystallised_but_counted_with_the_rest": {"stacks": "0 of 10", "cells_of_the_glass": "0 of 6"}, "definitions": "The barrier for holes is the channel's valence edge less the insulator's, and that for electrons is the insulator's conduction edge less the channel's. By our own rule, the glass's valence edge passes over one filled level for every 20 anions, which in oxides usually puts it 0.2 to 0.7 eV under the highest, and with nitrogen can put it further. Its conduction edge passes over up to as many empty levels that are spread over fewer than ten atoms.", "run_times": ["r²SCAN and HSE06 on the channel's crystal in our DFT code (8 atoms): 8 s on 16 vCPUs (Intel Xeon).", "melt, quench and vibrations of the glass with PET-MAD, 6 runs (110 atoms): 1,083 to 4,447 s each on 4 vCPUs (AMD EPYC, Intel Xeon).", "r²SCAN relaxation of the glass in our DFT code, 6 runs (110 atoms): 102 to 348 s each on 16 vCPUs (AMD EPYC, Intel Xeon).", "levels of the glass in our DFT code, once with HSE06 and twice with dielectric-dependent PBE0, 6 runs (110 atoms): 188 to 1,112 s each on 16 vCPUs (AMD EPYC, Intel Xeon).", "melt and quench of the insulator on the channel with PET-MAD, 10 runs (279 atoms): 1,060 to 5,962 s each on 16 vCPUs (AMD EPYC, Intel Xeon).", "r²SCAN relaxation of the stack in our DFT code, 10 runs (375 atoms): 129 to 354 s each on 16 vCPUs (AMD EPYC, Intel Xeon)."]}